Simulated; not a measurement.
{"formula": "C4H8CuN4O8", "space_group": "C2/c", "property": "refractive index and optical absorption", "method": {"name": "r²SCAN+rVV10 by independent particles, moved to HSE06's gap, without excitons, local fields, phonons or spin–orbit coupling", "program": "dft", "known_error": "We have no test on magnets, and in our tests on 54 other crystals with direct gaps over 1.2 eV, it missed the refractive index measured below the gap by 3% on average."}, "notes": ["The onsets share the error of HSE06's gap. In our tests on nine magnetic oxides of copper, HSE06's gap was always wider than the measured one, by 1.4 eV on average.", "Coordinates of k are in the reciprocal axes of the conventional cell.", "The remaining notes are on the crystal's structure and ground state.", "Without a U, the gap in r²SCAN+rVV10 of a compound with moments on an open d shell can be several times too narrow.", "r²SCAN+rVV10 can choose the wrong magnetic order, or give one to a crystal that really has none."], "caution": "Some of these results are doubtful; see the notes after them.", "values": {"refractive_index_at_long_wavelengths": 1.66, "electronic_permittivity": 2.76, "refractive_index_at_589_nm": 1.68, "refractive_index_at_589_nm_by_polarisation": {"at 27° from a": 1.53, "at 49° from c": 1.74, "along b": 1.77}, "birefringence_at_long_wavelengths": 0.227, "birefringence_at_589_nm": 0.238, "abbe_number": 42, "onset_of_direct_absorption_at_1_per_μm_eV": 4.11, "onset_above_band_gap_eV": 0.02, "onset_of_direct_absorption_at_10_per_μm_eV": 6.33, "direct_absorption_at_589_nm_per_μm": 0, "efficiency_of_an_ideal_solar_cell_0.5_μm_thick_by_direct_absorption_percent": 0.0}, "structure": {"cell": {"a": 11.714, "b": 11.385, "c": 7.411, "beta": 112.22}, "sites": [["Cu", "4c", 0.25, 0.25, 0], ["C", "4e", 0, 0.0297, 0.25], ["C", "4e", 0, 0.7945, 0.25], ["C", "8f", 0.1005, 0.0333, 0.8718], ["O", "8f", 0.1307, 0.2352, 0.5043], ["O", "8f", 0.1329, 0.4165, 0.415], ["O", "8f", 0.1394, 0.3641, 0.0621], ["O", "8f", 0.1977, 0.3734, 0.7218], ["N", "8f", 0.101, 0.1509, 0.8678], ["N", "8f", 0.1537, 0.3393, 0.5477], ["H", "4e", 0, 0.1246, 0.25], ["H", "4e", 0, 0.6998, 0.25], ["H", "8f", 0.1393, 0.4452, 0.0145], ["H", "8f", 0.1395, 0.3709, 0.1948], ["H", "8f", 0.1819, 0.0094, 0.4737]], "relaxed_in": "r²SCAN+rVV10", "starting_structure": "a measured one from the Crystallography Open Database"}, "ground_state": {"method": "r²SCAN+rVV10", "program": "dft", "energy_above_hull_meV_per_atom": 460, "magnetic_order": "antiferromagnetic"}, "notes_on_the_results": {"notes": ["Every transition is moved up by 2.59 eV, which makes the least direct gap 4.10 eV, as in HSE06. That is also its band gap, to within 0.02 eV.", "The transition across r²SCAN+rVV10's least direct gap, at the zone-boundary point k = (0.5, 0.5, 0), is forbidden or nearly so: its Kane energy 2|p|²/m is under 0.01 eV. No transition at that point up to 3.0 eV higher has a mean Kane energy of 1 eV.", "Some polarisation reaches 1 per μm at 4.10 eV, and each has done so by 4.51 eV. But they don't all reach it at once until 4.76 eV.", "Up to 11 eV, the mean ε₂, smoothed, has peaks of 0.34 at 4.8 eV, 6.1 at 8.3 eV and 1.5 at 9.3 eV.", "The shift exceeds the gap that it corrects, so the strength of the absorption near the edge is uncertain. Where that absorption is strong, the index is uncertain too, even at long wavelengths. In a magnet one shift for all transitions is crude, and those within an ion's own shell, which colour many such crystals, are missing. Local fields would lower the index and the absorption most for light polarised perpendicular to its chains.", "The remaining notes are on the crystal's structure and ground state.", "Its volume ends 6% smaller than in the measured structure from which it began. The calculation leaves out thermal and zero-point expansion."]}, "run_times": {"this_property": ["HSE06 single point with band energies (50 atoms, 18 k-points, bands at 6 k-points, spin-polarised): 1.9 min on 16 vCPUs (AMD EPYC).", "r²SCAN+rVV10 single point with independent-particle optics, 2 runs (50 atoms, 96 k-points, spin-polarised): 3.0 min (1 k-point for the optics, 64 empty bands) and 43 min (115 empty bands) on 16 vCPUs (AMD EPYC).", "Together these used 13 vCPU-hours."]}}